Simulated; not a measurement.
{"formula": "RbTl2CrCl6", "space_group": "P2_1/c", "property": "band gap", "method": {"name": "HSE06, without phonons or spin–orbit coupling, but for the values that name the coupling", "program": "dft", "known_error": "In our tests on 44 magnetic insulators of 3d metals, HSE06 missed the measured gap, mostly an edge of absorption, by 0.7 eV on average, and was usually too wide."}, "notes": ["The least direct gap is taken within one spin.", "HSE06's band edges were sought on its k-mesh, at points where the ground state's bands lie at or near their edges, and where its own levels pointed to a narrower gap. So a place that symmetry doesn't fix is usually taken from those bands, and is only rough.", "Excitations within a partly filled d shell can absorb light far below this gap.", "That is with the moments along c, and is only an estimate, since a magnet's band edges may be other states in the two methods.", "Coordinates of k are in the reciprocal axes of the conventional cell.", "The remaining notes are on the crystal's structure and ground state.", "r²SCAN+U+rVV10 can choose the wrong magnetic order, or give one to a crystal that really has none."], "caution": "The crystal's structure or ground state is in some doubt; see the notes after the results.", "values": {"band_gap_eV": 3.29, "gap_type": "indirect", "valence_top_at": "near k = (0.28, 0.12, −0.11)", "conduction_bottom_at": "Γ", "least_direct_gap_eV": 3.36, "least_direct_gap_at": "Γ", "band_gap_with_spin_orbit_eV": 3.27, "sizes_of_the_largest_moments_within_atomic_spheres_μB": {"Cr": 2.77}}, "structure": {"cell": {"a": 6.808, "b": 8.094, "c": 11.956, "beta": 120.47}, "sites": [["Rb", "2a", 0, 0, 0], ["Tl", "4e", 0.2042, 0.0745, 0.745], ["Cr", "2d", 0.5, 0, 0.5], ["Cl", "4e", 0.1771, 0.1466, 0.4713], ["Cl", "4e", 0.2862, 0.7479, 0.9274], ["Cl", "4e", 0.4026, 0.0644, 0.2854]], "relaxed_in": "r²SCAN+U+rVV10 (U = 1 eV on Cr)", "starting_structure": "a calculated one from the Alexandria database"}, "ground_state": {"method": "r²SCAN+U+rVV10", "program": "dft", "energy_above_hull_meV_per_atom": 37, "band_gap_eV": 2.38, "band_gap_with_spin_orbit_eV": 2.36, "magnetic_order": "ferromagnetic", "kind_of_order_is_decided_in_this_method": false}, "notes_on_the_results": {"notes": ["At their nearest, the two edges' k-points lie 0.29 Å⁻¹ apart.", "Both edges belong to the majority spin.", "The gap with spin–orbit coupling is HSE06's, less the 0.02 eV that the coupling takes from the gap in r²SCAN+U+rVV10 on this structure.", "The remaining notes are on the crystal's structure and ground state.", "The magnetic order is undecided, since the lowest states are too close to rank with confidence.", "The gap depends on the order: in r²SCAN+U+rVV10 and on the same k-points, another state, with opposed spins and no net moment, has a gap that is 0.11 eV wider."]}, "run_times": {"this_property": ["HSE06 single point with band energies (20 atoms, 12 k-points, bands at 7 k-points, spin-polarised): 71 s on 16 vCPUs (Intel Xeon)."]}}